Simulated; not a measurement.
{"formula": "ZnGeP2", "space_group": "I-42d", "property": "how the gap and the moments change with volume and pressure", "method": {"name": "a calculation under pressure, starting from the crystal as relaxed in r²SCAN", "program": "VASP 6.6.1", "run_in": "r²SCAN", "as_run": ["VASP calculated the response to pressure, in r²SCAN."], "in_general": "The crystal is held at 2% less and more volume, or 1% if its gap is narrow, with its shape and atoms relaxed, in the ground state's own method and magnetic order. The gap is that method's own, and not a hybrid's. No slope counts where the two sides differ widely, as when another band edge or spin state takes over. Our DFT code or VASP gives each cell's forces, stress, moments and levels. Our DFT code relaxes the atoms, and our own scripts do so for VASP, whose stress they correct for its cutoff. They also choose the cells and take differences."}, "values": {"gap's_slope_with_the_logarithm_of_the_volume_in_eV": 1.33, "gap's_slope_with_pressure_in_meV_per_GPa": -15.7, "least_direct_gap's_slope_with_the_logarithm_of_the_volume_in_eV": 2.09, "growth_of_the_moments_for_1%_more_volume_in_%": null, "bulk_modulus_under_hydrostatic_pressure_in_GPa": 84}, "structure": {"cell": {"a": 5.449, "c": 10.731}, "sites": [["Zn", "4a", 0, 0, 0], ["Ge", "4b", 0, 0, 0.5], ["P", "8d", 0.2542, 0.25, 0.125]], "relaxed_in": "r²SCAN", "starting_structure": "a measured one from the Crystallography Open Database"}, "notes_on_the_results": {"notes": ["VASP calculated the response to pressure, in r²SCAN.", "Under pressure: with 2% less and more volume (steps of 0.02 in ln V), and the shape and atoms relaxed, the pressure changes by +1.65 and −1.72 GPa, which is a bulk modulus of 84.4 GPa. Each 1% of volume changes a by 0.34% and c by 0.32%.", "The r²SCAN gap changes by −28 meV when squeezed and by +25 meV when stretched, so dE/d ln V is 1.33 eV and dE/dP is −15.7 meV per GPa.", "The least direct gap changes by −42 meV when squeezed and by +41 meV when stretched, so its dE/d ln V is 2.09 eV and its dE/dP is −24.7 meV per GPa."]}, "run_times": {"this_calculation": ["The learned potential PET-OMat, finite-difference Hessian to precondition DFT's relaxation, 5 runs (8 atoms): 7 to 10 s each on 4 vCPUs (AMD EPYC), summing to 43 s.", "VASP, r²SCAN relaxation in a fixed cell, 5 runs (8 atoms, 245 k-points): from 81 s (1 step) to 2.6 min (2 steps) on 16 vCPUs (AMD EPYC), summing to 11 min.", "VASP, r²SCAN single point with band energies, 3 runs (8 atoms, 75 k-points, bands at 41 k-points): 3.1 to 3.4 min each on 4 vCPUs (AMD EPYC), summing to 9.8 min.", "Together these used 3.7 vCPU-hours."]}}